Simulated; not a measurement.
{"formula": "NiAl2Si", "space_group": "Pnma", "property": "electric field gradients and quadrupole couplings", "method": {"name": "r²SCAN", "program": "our DFT code", "known_error": "In our tests on 74 crystals, 83 quadrupole couplings of various elements lay typically 10% from the measured ones, and within 25% four times in five, though small ones can be far off."}, "notes": ["The gradients are for atoms at rest. Vzz is the tensor's principal value of largest size. A coupling is the size of eQVzz/h, for the isotope's tabulated quadrupole moment Q (Stone, IAEA, INDC(NDS)-0833, 2021).", "The gradient at Ni is less sure than the known error says. In our repeats of gradients over 0.3 × 10²¹ V/m² that passed our other checks, our DFT code's and VASP's sizes differed by over a quarter at 17 of 48 sites of Ni and 12 of 44 of Ir, against 4% of all others."], "caution": "Some of these results are doubtful; see the notes after them.", "structure": {"cell": {"a": 6.185, "b": 7.413, "c": 4.846}, "sites": [["Ni", "4c", 0.1495, 0.25, 0.0298], ["Al", "8d", 0.1586, 0.5511, 0.8293], ["Si", "4c", 0.0301, 0.25, 0.5642]], "relaxed_in": "r²SCAN", "starting_structure": "a calculated one from the Alexandria database"}, "values": {"sites": {"Ni": {"Vzz_1e21_V_per_m2": -1.72, "asymmetry": 0.04, "isotope": "61Ni", "quadrupole_coupling_size_MHz": 6.75, "highest_NQR_line_MHz": 3.38}, "Al": {"Vzz_1e21_V_per_m2": -2.36, "asymmetry": 0.72, "Vzz_axis": "towards a neighbouring Ni", "isotope": "27Al", "quadrupole_coupling_size_MHz": 8.35, "highest_NQR_line_MHz": 2.32}, "Si": {"Vzz_1e21_V_per_m2": 1.76, "asymmetry": 0.94}}}, "ground_state": {"method": "r²SCAN", "program": "our DFT code", "energy_above_hull_meV_per_atom": 113, "magnetic_order": "none"}, "notes_on_the_results": {"notes": ["By Löwdin's projections, Al's p orbital along the axis of Vzz holds 0.81 electrons, and the two across it 0.69 each on average. These counts move charge from anions to cations, so they compare only between sites with like neighbours, and to about 0.03 electron. In our tests an imbalance of under 0.2 electron followed the gradient poorly.", "At Ni and Si, a coarser mesh of k-points may change the gradient by up to a quarter, or by 0.04 × 10²¹ V/m² where it is small.", "Where the asymmetry is near 1, Vzz's sign and axis say little."]}, "run_times": {"this_property": ["Our DFT code, r²SCAN single point with electric field gradients, 2 runs (16 atoms): 11 s (840 k-points) and 12 s (400 k-points) on 16 vCPUs.", "Our DFT code, r²SCAN single point (16 atoms, 400 k-points): 17 s on 16 vCPUs (Intel Xeon).", "Together these used 11 vCPU-minutes."]}}